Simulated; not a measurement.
{"formula": "Ag2TaNbO6", "space_group": "P2_12_12", "property": "relaxed structure and formation energy", "method": {"name": "r²SCAN", "program": "dft", "known_error": "On oxides and halides in our tests, it missed measured formation enthalpies by 0.07 eV per atom and volumes by 1% on average. Its competing phases and elements may have used any of our builds. Put on one zero, their energies agreed within 0.13 meV per atom in nine of ten, but about one magnetic run in fifty ended in another state."}, "notes": ["A learned potential took the relaxation's first steps, and DFT finished it. No distortion of lower symmetry was looked for, except any that an order of spins or orbitals brings, so the crystal may be unstable against one.", "The values with spin–orbit coupling rest on a further run, with no atom moved. All the others leave it out.", "The hull is built from a list of measured and predicted phases of these elements, in the same method. Most of those were relaxed by a learned potential and then loosely by DFT, which in a few left the potential's cell as it was.", "In our tests the cohesive energies of 22 transition metals missed by 0.4 eV per atom on average, and a compound carries its elements' errors in proportion.", "A label such as Ag1 counts that element's sites, in the structure's order.", "The formation energy is relative to fcc Ag, bcc Ta, bcc Nb and O₂ molecules.", "The relaxed crystal is itself among the listed phases, one from the Materials Project.", "r²SCAN puts Cu's and Ag's filled d levels too high, so such a compound's gap is typically 0.8 to 1.5 eV too narrow, and can close."], "caution": "Some of these results are doubtful; see the notes after them.", "values": {"formation_energy_eV_per_atom": -2.153, "energy_above_hull_meV_per_atom": 10, "cohesive_energy_eV_per_atom": 5.87, "band_gap_eV": 2.11, "gap_is_direct": false, "least_direct_gap_eV": 2.15, "density_g_per_cm3": 7.99, "volume_Å3_per_atom": 12.16, "magnetic_order": "none", "formation_energy_with_spin_orbit_eV_per_atom": -2.15, "band_gap_with_spin_orbit_eV": 2.05, "least_direct_gap_with_spin_orbit_eV": 2.05, "dimensions_of_bonding": 3, "is_polar": false, "nearest_neighbours_Å": {"Nb–O": 1.91, "Ta–O": 1.91, "Ag–O": 2.42}, "neighbours": {"Ag1 and Ag2": "9 O (3 at 2.42 to 2.43 and 6 at 2.77 to 2.86 Å) [3 more O at 3.09 to 3.13 Å]", "Ag3": "8 O at 2.48 to 2.73 Å [2 more O at 3.04 to 3.05 Å]", "Ta": "6 O (2 at 1.91, 2 at 1.99 and 2 at 2.10 Å) [TaO₆ octahedron, uneven bonds, angles 85 to 96°]", "Nb": "6 O at 1.91 to 2.11 Å [NbO₆ octahedron, uneven bonds, angles 84 to 96°]", "O1": "2 Nb at 1.99 Å (160° apart) and 3 Ag (1 at 2.42 and 2 at 2.82 Å)", "O2": "2 Ta at 1.99 Å (160° apart) and 3 Ag (1 at 2.43 and 2 at 2.82 Å)", "O3": "1 Ta at 1.99 Å, 1 Nb at 1.99 Å (Ta–O–Nb 159°) and 2 Ag at 2.51 and 2.62 Å", "O4 and O5": "1 Ta at 1.91 to 2.10 Å, 1 Nb at 1.91 to 2.10 Å (Ta–O–Nb 155°) and 3 Ag (1 at 2.42 to 2.43 and 2 at 2.73 to 2.86 Å)", "O6 and O7": "1 Nb at 1.91 to 2.11 Å, 1 Ta at 1.91 to 2.10 Å (Nb–O–Ta 163 to 164°) and 3 Ag at 2.48 to 2.77 Å"}, "shortest_distances_of_other_pairs_Å": {"Ag–Nb": 3.33, "Ag–Ta": 3.33, "Ag–Ag": 3.88, "Ta–Nb": 3.91, "Ta–Ta": 3.92, "Nb–Nb": 3.92}, "lowest_mixture_of_other_formulas": [{"formula": "AgNbO3", "space_group": "C2/m", "share_of_atoms": 0.5, "formation_energy_eV_per_atom": -2.095, "structure_is_by_analogy": true}, {"formula": "AgTaO3", "space_group": "R-3c", "share_of_atoms": 0.5, "formation_energy_eV_per_atom": -2.232, "structure_is_from": "the Materials Project"}], "energy_above_that_mixture_meV_per_atom": 10}, "structure": {"cell": {"a": 5.608, "b": 15.649, "c": 5.544}, "sites": [["Ag", "2a", 0, 0, 0.2442], ["Ag", "2b", 0, 0.5, 0.2453], ["Ag", "4c", 0.0201, 0.2503, 0.2418], ["Ta", "4c", 0.0198, 0.375, 0.746], ["Nb", "4c", 0.0206, 0.1251, 0.7461], ["O", "2a", 0, 0, 0.808], ["O", "2b", 0, 0.5, 0.8078], ["O", "4c", 0.0177, 0.7499, 0.6934], ["O", "4c", 0.2115, 0.3897, 0.4644], ["O", "4c", 0.2122, 0.1105, 0.4648], ["O", "4c", 0.2217, 0.6394, 0.0337], ["O", "4c", 0.2214, 0.8601, 0.0353]], "relaxed_in": "r²SCAN", "before_relaxation": {"source": "a calculated one from the Alexandria database", "space_group": "P2_12_12", "cell": {"a": 5.691, "b": 15.818, "c": 5.622}, "sites": [["Ag", "2a", 0, 0, 0.243], ["Ag", "2b", 0, 0.5, 0.243], ["Ag", "4c", 0.0203, 0.2504, 0.239], ["Ta", "4c", 0.0233, 0.3751, 0.7443], ["Nb", "4c", 0.0247, 0.1254, 0.7453], ["O", "2a", 0, 0, 0.808], ["O", "2b", 0, 0.5, 0.8061], ["O", "4c", 0.0203, 0.7494, 0.6966], ["O", "4c", 0.2076, 0.389, 0.4612], ["O", "4c", 0.2104, 0.1111, 0.4613], ["O", "4c", 0.2167, 0.6391, 0.0371], ["O", "4c", 0.2181, 0.8605, 0.0417]]}}, "notes_on_the_results": {"notes": ["Through its 9 O, Ag1 shares faces with 2 Ta, edges with 6 Ag, 2 Ta and 4 Nb, and corners with 6 Ag. Through its 9 O, Ag2 shares faces with 2 Nb, edges with 6 Ag, 4 Ta and 2 Nb, and corners with 6 Ag. Through its 8 O, Ag3 shares faces with 1 Ta and 1 Nb, edges with 4 Ag, 2 Ta and 2 Nb, and corners with 6 Ag, 1 Ta and 1 Nb. Through its 6 O, Ta shares faces with 2 Ag, edges with 5 Ag, and corners with 1 Ag, 1 Ta (Ta–O–Ta 160°) and 5 Nb. Through its 6 O, Nb shares faces with 2 Ag, edges with 5 Ag, and corners with 1 Ag, 5 Ta and 1 Nb (Nb–O–Nb 160°).", "The AgNbO₃ in the mixture lies 15 meV per atom below a measured form, which is in space group Pbcm (COD 1100916).", "Learned potentials relaxed some other structures of this formula and put them higher, and DFT didn't calculate them, so one may still be lower. The nearest is in space group P4/mmm, and is estimated to lie about 35 meV per atom higher.", "No moments survive from a start with parallel spins.", "The band gap is indirect, from a point near k = (0.13, 0, 0.5) to the zone-boundary point k = (0.5, 0, 0.5). The least direct gap lies at a point near k = (0.48, 0, 0.5). Here k is in the reciprocal axes of the conventional cell."]}, "run_times": {"relaxation_and_ground_state": ["The learned potential PET-MAD, first guess at the structure, which DFT may not use (40 atoms): 15 s on 4 vCPUs (Intel Xeon).", "r²SCAN single point, 2 runs (40 atoms): 30 s (12 k-points) and 78 s (18 k-points, spin-polarised) on 4 vCPUs (Intel Xeon).", "r²SCAN single point (40 atoms, 100 k-points): 48 s on 16 vCPUs (Intel Xeon).", "r²SCAN relaxation (40 atoms, 18 k-points, 7 steps): 20 s on 16 vCPUs (AMD EPYC).", "r²SCAN single point with band energies, 4 runs (40 atoms, 18 k-points): from 10 s (bands at 7 k-points) to 55 s (bands at 49 k-points) on 16 vCPUs, summing to 2.1 min.", "r²SCAN single point with band energies (40 atoms, 18 k-points, bands at 4 k-points): 60 s on 4 vCPUs (Intel Xeon).", "r²SCAN+SOC single point with band energies (40 atoms, 12 k-points, bands at 14 k-points): 34 s on 16 vCPUs (AMD EPYC).", "Together these used 74 vCPU-minutes."]}}